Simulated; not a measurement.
{"formula": "Al7BN8", "space_group": "Cm", "property": "a dopant's or impurity's charge states, levels and formation energy", "of": {"defect": "Gd on Al's site", "site": ["Al", "4b", 0.3422, 0.2447, 0.1726]}, "series": ["Guests on Al's site in Al7BN8 (Cm)", "Gd on Al's site in different crystals"], "results": {"r²SCAN": {"method": {"name": "r²SCAN supercell at one k-point, searched from several starting structures in PBEsol, corrected for its size, and set against HSE06's band edges, with the energies of the states that are stable or nearly so from a larger supercell of 240 atoms, with the 4f electrons of Gd held in the core, as many as Gd³⁺ has", "program": "VASP 6.6.1 for the supercells and the alignment of the band edges, and our DFT code for the host's permittivities, gap in HSE06 and competing phases, with our own scripts for the search, the relaxations and the size correction", "known_error": "As it's run here, against 16 measured levels of s and p elements on a site (12 in Si or Ge), this method was 0.09 eV off on average, or 7% of the gap (34% at worst), where guessing mid-gap is 31% off. That passed our mark. It gave no value for 2 more. The tests of the method as it's run here weren't blind: the calculation, and our rules for which values count, were refined after results on those cases had been seen, though nothing was fitted to them. Any level at which the 4f shell of Gd gains or loses an electron is missing, and so is any charge that needs one. Formation energies were checked only for 8 interstitial 3d metals in Si, and were 0.43 eV (16%) from measured ones on average, and mostly too low.", "formation_energies": "They are VASP's, all raised by 0.16 eV, which is our DFT code's difference from it on single points at a charge of 0, each with its own elements. That is because VASP's PAW files here are lighter."}, "values": {"host_band_gap_in_HSE06_eV": 5.08, "stable_charges": [2, 0, -1, -2], "further_charges_may_be_stable": true, "transition_levels": [{"charges": "+2/0", "above_valence_band_eV": 0.77, "below_conduction_band_eV": 4.32}, {"charges": "0/-1", "above_valence_band_eV": 4.36, "below_conduction_band_eV": 0.73}, {"charges": "-1/-2", "above_valence_band_eV": 4.86, "below_conduction_band_eV": 0.23}], "formation_energy_with_fermi_level_at_valence_band_top_eV": {"+2": 0.78, "0": 2.31, "-1": 6.67, "-2": 11.53, "-3": 17.27, "-4": 22.54}, "formation_energy_with_fermi_level_in_mid_gap_eV": 2.31, "growth_for_these_energies": {"favours_the_defect": "most", "chemical_potentials_from_elements_at_0_K_eV": {"Gd": -1.4, "Al": -0.98}, "in_equilibrium_with": ["the phases into which the crystal would decompose, in its place", "solid BN from the Materials Project", "solid GdBN₂ from the Materials Project", "solid AlN from the Materials Project"]}, "unpaired_electrons_outside_4f_shells": {"+2": 0, "0": 0, "-1": 1, "-2": 0}}, "bader_charges": {"method": "Bader's partition of r²SCAN's density in our DFT code, on VASP's structures and spins, in units of e. They are usually much smaller than formal charges.", "by_the_cell's_charge": {"+3": {"guest": 1.91, "atom_that_it_replaces": 2.5, "nearest_neighbours": [{"element": "N", "count": 5, "mean_charge": -1.91, "in_the_perfect_crystal": -2.45}]}, "+2": {"guest": 1.89, "atom_that_it_replaces": 2.5, "nearest_neighbours": [{"element": "N", "count": 4, "mean_charge": -1.95, "in_the_perfect_crystal": -2.45}]}, "0": {"guest": 1.86, "atom_that_it_replaces": 2.5, "nearest_neighbours": [{"element": "N", "count": 4, "mean_charge": -2.31, "in_the_perfect_crystal": -2.45}]}, "−1": {"guest": 1.68, "atom_that_it_replaces": 2.5, "nearest_neighbours": [{"element": "N", "count": 4, "mean_charge": -2.38, "in_the_perfect_crystal": -2.45}]}, "−2": {"guest": 1.68, "atom_that_it_replaces": 2.5, "nearest_neighbours": [{"element": "N", "count": 4, "mean_charge": -2.37, "in_the_perfect_crystal": -2.45}]}}}, "second_code": {"method": "Our DFT code repeated the stable states in r²SCAN as single points on VASP's structures and spins, with its own PAW files and its own energies of the elements. It then searched each for a lower electronic state, with the spin free and the atoms held. The structures, the band edges, any change in a larger supercell and any hydrogen-like estimate are taken from the first calculation, so those aren't checked.", "levels_above_valence_band": {"(+2/0)": {"VASP_eV": 0.77, "dft_eV": 0.78, "difference_as_percent_of_the_gap": 0.2}, "(0/−1)": {"VASP_eV": 4.36, "dft_eV": 4.32, "difference_as_percent_of_the_gap": -0.7}, "(−1/−2)": {"VASP_eV": 4.86, "dft_eV": 4.83, "difference_as_percent_of_the_gap": -0.5}}, "formation_energy_from_the_elements_in_mid_gap": {"VASP_eV": 1.74, "dft_eV": 1.9, "difference_as_percent": 9.4}, "search_by_charge": {"+3": "It found no state more than 0.05 eV lower.", "+2": "It found no state more than 0.05 eV lower.", "0": "It found no state more than 0.05 eV lower.", "−1": "It found no state more than 0.05 eV lower.", "−2": "It found no state more than 0.05 eV lower."}}, "g0w0": {"method": "Our DFT code ran G₀W₀ from r²SCAN, without spin–orbit coupling, on the host's own cell, with a k-mesh of 3×3×3, and on the defect's closed shells, with the supercell's 96 sites and one k-point. A closed shell's quasiparticle gives the level with the atoms held, and our own code corrects that for the cell's size, taking its charge as a point. VASP's energy of the relaxation that follows is added where an electron leaves, and subtracted where one arrives. A level that takes several electrons at once is the mean of its steps. These levels weren't converged in the cell's size or checked against measurements, and a d or f level can depend strongly on the functional from which G₀W₀ starts.", "host's_gap_eV": 5.84, "levels": {"(+2/0)": {"r²SCAN's_level_as_percent_of_HSE06's_gap": 15, "G₀W₀'s_level_above_its_valence_band_eV": 0.89, "as_percent_of_its_gap": 15, "steps": [{"from_charge": 2, "to_charge": 1, "G₀W₀'s_level_with_the_atoms_held_eV": 4.48, "r²SCAN's_relaxation_energy_eV": 3.08, "change_in_a_larger_supercell_eV": -0.15}, {"from_charge": 0, "to_charge": 1, "G₀W₀'s_level_with_the_atoms_held_eV": 0.11, "r²SCAN's_relaxation_energy_eV": 0.42, "change_in_a_larger_supercell_eV": -0.01}]}, "(0/−1)": {"r²SCAN's_level_as_percent_of_HSE06's_gap": 86, "G₀W₀'s_level_above_its_valence_band_eV": 4.77, "as_percent_of_its_gap": 82, "steps": [{"from_charge": 0, "to_charge": -1, "G₀W₀'s_level_with_the_atoms_held_eV": 5.96, "r²SCAN's_relaxation_energy_eV": 1.16, "change_in_a_larger_supercell_eV": -0.03}]}, "(−1/−2)": {"r²SCAN's_level_as_percent_of_HSE06's_gap": 96, "G₀W₀'s_level_above_its_valence_band_eV": 5.06, "as_percent_of_its_gap": 87, "steps": [{"from_charge": -2, "to_charge": -1, "G₀W₀'s_level_with_the_atoms_held_eV": 4.12, "r²SCAN's_relaxation_energy_eV": 0.94, "change_in_a_larger_supercell_eV": -0.01}]}}}}, "HSE06": {"method": {"name": "HSE06 supercell at one k-point, with the atoms relaxed from where r²SCAN left them after a search in PBEsol, and also from where the other hybrid did, and corrected for its size, with r²SCAN's changes of energy in a larger supercell of 240 atoms, with the 4f electrons of Gd held in the core, as many as Gd³⁺ has", "program": "Our DFT code, after the semilocal runs in VASP 6.6.1, with our own scripts for the search, the relaxations and the size correction", "known_error": "As it's run here, against 18 measured levels of s and p elements on a site (13 in Si or Ge), this method was 0.08 eV off on average, or 9% of the gap (36% at worst), and mostly too high, where guessing mid-gap is 32% off. That passed our mark. The tests of the method as it's run here weren't blind: the calculation, and our rules for which values count, were refined after results on those cases had been seen, though nothing was fitted to them. Any level at which the 4f shell of Gd gains or loses an electron is missing, and so is any charge that needs one."}, "values": {"host_band_gap_eV": 5.04, "stable_charges": [2, 0, -1, -2], "further_charges_may_be_stable": true, "transition_levels": [{"charges": "+2/0", "above_valence_band_eV": 0.8, "below_conduction_band_eV": 4.25}, {"charges": "0/-1", "above_valence_band_eV": 4.24, "below_conduction_band_eV": 0.81}, {"charges": "-1/-2", "above_valence_band_eV": 4.68, "below_conduction_band_eV": 0.37}]}}, "DD-RSH-CAM": {"method": {"name": "DD-RSH-CAM supercell at one k-point, with the atoms relaxed from where r²SCAN left them after a search in PBEsol, and corrected for its size, with r²SCAN's changes of energy in a larger supercell of 240 atoms, with the 4f electrons of Gd held in the core, as many as Gd³⁺ has", "program": "Our DFT code, after the semilocal runs in VASP 6.6.1, with our own scripts for the search, the relaxations and the size correction", "known_error": "As it's run here, against 16 measured levels of s and p elements on a site (13 in Si or Ge), this method was 0.10 eV off on average, or 10% of the gap (42% at worst), and mostly too high, where guessing mid-gap is 31% off. That passed our mark. It gave no value for 2 more. The tests of the method as it's run here weren't blind: the calculation, and our rules for which values count, were refined after results on those cases had been seen, though nothing was fitted to them. Any level at which the 4f shell of Gd gains or loses an electron is missing, and so is any charge that needs one."}, "values": {"host_band_gap_eV": 5.89, "stable_charges": [2, 0, -1, -2], "further_charges_may_be_stable": true, "transition_levels": [{"charges": "+2/0", "above_valence_band_eV": 1.43, "below_conduction_band_eV": 4.46}, {"charges": "0/-1", "above_valence_band_eV": 4.7, "below_conduction_band_eV": 1.2}, {"charges": "-1/-2", "above_valence_band_eV": 5.27, "below_conduction_band_eV": 0.62}]}}}, "formation_energy_from_the_elements_in_mid_gap": {"about": "The guest comes from its element at 0 K, and any atom that it replaces returns to its own, so no compound limits their chemical potentials. The Fermi level is in the middle of HSE06's gap, and each method has its own lowest charge there. The elements have r²SCAN's structures and magnetic orders in each method, but for weak moments and moves worth under 0.05 eV, and any change that r²SCAN found in a larger supercell is added in each. Unless it's noted otherwise, the r²SCAN and rev-vdW-DF2 values are VASP's, shifted by our DFT code's difference from it on single points in r²SCAN. The HSE06 value comes from the same code and supercells as its levels, with no dispersion forces. The rev-vdW-DF2 value comes from single points in VASP on r²SCAN's structures and spins, at each charge within 0.5 eV of the lowest in r²SCAN. HSE06's and rev-vdW-DF2's formation energies haven't been checked against measurements. The 4f electrons of Gd are held in the core, in the metal too, which may move all these values alike by some tenths of an eV.", "r²SCAN": {"program": "VASP, shifted towards our DFT code", "charge": 0, "energy_eV": 1.9}, "HSE06": {"program": "our DFT code", "charge": 0, "energy_eV": 1.9, "by_charge_with_fermi_level_at_valence_band_top_eV": {"+2": 0.3, "0": 1.9, "−1": 6.13, "−2": 10.81}}, "rev-vdW-DF2": {"program": "VASP, shifted towards our DFT code", "charge": 0, "energy_eV": 2.03}, "agreement": {"on_the_sign": "they agree", "spread_eV": 0.13, "spread_as_percent_of_the_mean_size": 7}}, "explaining_quantities": {"about": "These are for the first supercell, and the charges that came out stable, except those whose energy is only an estimate. Each functional relaxes from the last one's structure, and stops once it's predicted to gain under 8 meV more (16 in r²SCAN, after its first step), so distances may be a few hundredths of an Å off its own minimum, or still the last one's. One k-point can split bonds that should be equal, by as much as 6% for a soft centre in a narrow gap, and so a splitting of that size doesn't show a real distortion. A guest's move off its site may be false too. Orbitals are Kohn–Sham ones at the supercell's one k-point, which misses the band edges, and count from that functional's own valence-band top with no correction for the cell's charge, so they aren't transition levels. The nearest atoms needn't all be bonded.", "host_band_edges_on_r²SCAN's_structure_with_the_mean_potentials_aligned": {"r²SCAN": {"valence_band_top_eV": 0.0, "conduction_band_bottom_eV": 4.35}, "HSE06": {"valence_band_top_eV": -0.65, "conduction_band_bottom_eV": 4.43}}, "host_static_permittivity_in_r²SCAN_principal_values": [8.9, 9.5, 9.6], "r²SCAN": {"moments_and_shares": "within VASP's atomic spheres", "nearest_atoms_of_the_replaced_atom_Å": {"N": [1.85, 1.88, 1.93, 1.93]}, "by_charge": {"+3": {"is_settled": false, "nearest_atoms_Å": {"N": [2.15, 2.2, 2.22, 2.41, 2.62, 2.62], "B": [2.66]}, "guest_off_its_site_Å": 0.91, "largest_move_of_a_host_atom_Å": 1.39, "the_cell's_moment_μB": 1, "moment_on_the_guest_μB": 0.09, "highest_filled_orbital": {"eV": -0.01, "percent_on_the_guest": 4}, "lowest_empty_orbital": {"eV": 1.2, "percent_on_the_guest": 20}}, "+2": {"nearest_atoms_Å": {"N": [2.16, 2.22, 2.23, 2.24]}, "guest_off_its_site_Å": 0.78, "largest_move_of_a_host_atom_Å": 1.44, "the_cell's_moment_μB": 0, "highest_filled_orbital": {"eV": 0.41, "percent_on_the_guest": 18}, "lowest_empty_orbital": {"eV": 3.69, "percent_on_the_guest": 32}}, "0": {"nearest_atoms_Å": {"N": [2.15, 2.22, 2.23, 2.23]}, "guest_off_its_site_Å": 0.06, "largest_move_of_a_host_atom_Å": 0.34, "the_cell's_moment_μB": 0, "highest_filled_orbital": {"eV": 0.13, "percent_on_the_guest": 21}, "lowest_empty_orbital": {"eV": 4.51, "percent_on_the_guest": 46}}, "-1": {"nearest_atoms_Å": {"N": [2.2, 2.23, 2.25, 2.26]}, "guest_off_its_site_Å": 0.11, "largest_move_of_a_host_atom_Å": 0.5, "the_cell's_moment_μB": 1, "moment_on_the_guest_μB": 0.18, "highest_filled_orbital": {"eV": 2.93, "percent_on_the_guest": 34}, "lowest_empty_orbital": {"eV": 4.32, "percent_on_the_guest": 37}}, "-2": {"nearest_atoms_Å": {"N": [2.2, 2.22, 2.24, 2.27]}, "guest_off_its_site_Å": 0.1, "largest_move_of_a_host_atom_Å": 0.51, "the_cell's_moment_μB": 0, "highest_filled_orbital": {"eV": 3.08, "percent_on_the_guest": 27}, "lowest_empty_orbital": {"eV": 5.01, "percent_on_the_guest": 38}}}}, "HSE06": {"moments_and_shares": "Hirshfeld's and Voronoi's, in our DFT code", "nearest_atoms_of_the_replaced_atom_Å": {"N": [1.85, 1.88, 1.93, 1.93]}, "by_charge": {"+4": {"is_settled": false, "nearest_atoms_Å": {"N": [2.15, 2.21, 2.24, 2.45, 2.55, 2.59], "B": [2.6]}, "guest_off_its_site_Å": 0.98, "largest_move_of_a_host_atom_Å": 1.57, "the_cell's_moment_μB": 2, "moment_on_the_guest_μB": 0.1, "highest_filled_orbital": {"eV": -0.17, "percent_on_the_guest": 3}, "lowest_empty_orbital": {"eV": 2.17, "percent_on_the_guest": 2}}, "+3": {"is_settled": false, "nearest_atoms_Å": {"N": [2.15, 2.21, 2.22, 2.44, 2.6, 2.6], "B": [2.64]}, "guest_off_its_site_Å": 0.93, "largest_move_of_a_host_atom_Å": 1.39, "the_cell's_moment_μB": 1, "moment_on_the_guest_μB": 0.09, "highest_filled_orbital": {"eV": -0.04, "percent_on_the_guest": 4}, "lowest_empty_orbital": {"eV": 2.24, "percent_on_the_guest": 9}}, "+2": {"nearest_atoms_Å": {"N": [2.16, 2.22, 2.24, 2.25]}, "guest_off_its_site_Å": 0.8, "largest_move_of_a_host_atom_Å": 1.45, "the_cell's_moment_μB": 0, "highest_filled_orbital": {"eV": 0.4, "percent_on_the_guest": 6}, "lowest_empty_orbital": {"eV": 4.48, "percent_on_the_guest": 13}}, "0": {"nearest_atoms_Å": {"N": [2.15, 2.21, 2.22, 2.23]}, "guest_off_its_site_Å": 0.06, "largest_move_of_a_host_atom_Å": 0.33, "the_cell's_moment_μB": 0, "highest_filled_orbital": {"eV": 0.06, "percent_on_the_guest": 6}, "lowest_empty_orbital": {"eV": 5.24, "percent_on_the_guest": 18}}, "-1": {"nearest_atoms_Å": {"N": [2.2, 2.23, 2.23, 2.25]}, "guest_off_its_site_Å": 0.12, "largest_move_of_a_host_atom_Å": 0.51, "the_cell's_moment_μB": 1, "highest_filled_orbital": {"eV": 3.38, "percent_on_the_guest": 16}, "lowest_empty_orbital": {"eV": 5.14, "percent_on_the_guest": 14}}, "-2": {"nearest_atoms_Å": {"N": [2.21, 2.23, 2.24, 2.27]}, "guest_off_its_site_Å": 0.11, "largest_move_of_a_host_atom_Å": 0.53, "the_cell's_moment_μB": 0, "highest_filled_orbital": {"eV": 3.32, "percent_on_the_guest": 12}, "lowest_empty_orbital": {"eV": 5.73, "percent_on_the_guest": 13}}}}, "DD-RSH-CAM": {"moments_and_shares": "Hirshfeld's and Voronoi's, in our DFT code", "nearest_atoms_of_the_replaced_atom_Å": {"N": [1.85, 1.88, 1.93, 1.93]}, "by_charge": {"+4": {"is_settled": false, "nearest_atoms_Å": {"N": [2.15, 2.21, 2.25, 2.45, 2.56, 2.61], "B": [2.61]}, "guest_off_its_site_Å": 0.97, "largest_move_of_a_host_atom_Å": 1.58, "the_cell's_moment_μB": 2, "moment_on_the_guest_μB": 0.1, "highest_filled_orbital": {"eV": -0.22, "percent_on_the_guest": 2}, "lowest_empty_orbital": {"eV": 3.36, "percent_on_the_guest": 2}}, "+3": {"is_settled": false, "nearest_atoms_Å": {"N": [2.15, 2.22, 2.24, 2.46, 2.61, 2.61], "B": [2.65]}, "guest_off_its_site_Å": 0.92, "largest_move_of_a_host_atom_Å": 1.4, "the_cell's_moment_μB": 1, "moment_on_the_guest_μB": 0.08, "highest_filled_orbital": {"eV": -0.09, "percent_on_the_guest": 4}, "lowest_empty_orbital": {"eV": 3.39, "percent_on_the_guest": 10}}, "+2": {"nearest_atoms_Å": {"N": [2.16, 2.22, 2.24, 2.25]}, "guest_off_its_site_Å": 0.78, "largest_move_of_a_host_atom_Å": 1.45, "the_cell's_moment_μB": 0, "highest_filled_orbital": {"eV": 0.4, "percent_on_the_guest": 6}, "lowest_empty_orbital": {"eV": 5.44, "percent_on_the_guest": 14}}, "0": {"nearest_atoms_Å": {"N": [2.15, 2.22, 2.23, 2.23]}, "guest_off_its_site_Å": 0.06, "largest_move_of_a_host_atom_Å": 0.34, "the_cell's_moment_μB": 0, "highest_filled_orbital": {"eV": 0.04, "percent_on_the_guest": 6}, "lowest_empty_orbital": {"eV": 6.17, "percent_on_the_guest": 18}}, "-1": {"nearest_atoms_Å": {"N": [2.2, 2.24, 2.25, 2.26]}, "guest_off_its_site_Å": 0.12, "largest_move_of_a_host_atom_Å": 0.56, "the_cell's_moment_μB": 1, "highest_filled_orbital": {"eV": 3.61, "percent_on_the_guest": 16}, "lowest_empty_orbital": {"eV": 6.08, "percent_on_the_guest": 14}}, "-2": {"nearest_atoms_Å": {"N": [2.23, 2.24, 2.24, 2.28]}, "guest_off_its_site_Å": 0.13, "largest_move_of_a_host_atom_Å": 0.57, "the_cell's_moment_μB": 0, "highest_filled_orbital": {"eV": 3.47, "percent_on_the_guest": 12}, "lowest_empty_orbital": {"eV": 6.62, "percent_on_the_guest": 14}}}}}, "structure": {"host": {"relaxed_in": "r²SCAN", "relaxed_by": "our DFT code", "cell": {"a": 9.766, "b": 6.092, "c": 7.183, "beta": 132.7}, "sites": [["Al", "2a", 0, 0, 0], ["Al", "2a", 0.0951, 0, 0.6771], ["Al", "2a", 0.5158, 0, 0.004], ["Al", "4b", 0.2637, 0.2519, 0.5113], ["Al", "4b", 0.3422, 0.2447, 0.1726], ["B", "2a", 0.5887, 0, 0.6741], ["N", "2a", 0.3234, 0, 0.0039], ["N", "2a", 0.4203, 0, 0.671], ["N", "2a", 0.7938, 0, 0.9766], ["N", "2a", 0.9055, 0, 0.6749], ["N", "4b", 0.0727, 0.2707, 0.5221], ["N", "4b", 0.1504, 0.2458, 0.1743]], "starting_structure": "an ordered model of a disordered alloy, made by putting other elements into a structure from the Materials Project or the Crystallography Open Database and relaxing it with the learned potential PET-OMat"}, "defect_in_r²SCAN": {"supercell_vectors_Å": [[9.766, 0.0, 0.005], [4.883, -9.137, 0.003], [-0.018, 0.0, -10.558]], "the_16_nearest_atoms_from_the_guest_by_charge_Å": {"+3, not settled": [["N", 0.87, -1.06, -1.65], ["N", -2.03, 0.56, -0.63], ["N", 1.27, 1.67, 0.71], ["N", 0.99, 2.12, -0.58], ["N", -1.48, -0.9, 1.97], ["N", 0.65, -2.24, 1.21], ["B", -0.06, -1.36, 2.28], ["Al", 0.17, -2.57, -0.81], ["Al", -2.45, 0.72, 1.17], ["N", -1.69, -2.39, -0.68], ["Al", -2.42, -0.95, -1.65], ["Al", 0.18, 2.5, 2.02], ["Al", 3.01, 0.81, 1.06], ["Al", 2.74, -0.93, -1.6], ["N", -1.63, 2.16, 1.94], ["Al", 0.13, -0.91, -3.31]], "+2": [["N", 0.86, -1.18, -1.59], ["N", 1.28, 1.61, 0.82], ["N", -2.11, 0.46, -0.56], ["N", 0.85, 1.98, -0.63], ["N", -1.52, -1.02, 2.04], ["Al", 0.13, -2.64, -0.72], ["N", 0.61, -2.35, 1.28], ["B", -0.09, -1.46, 2.33], ["Al", -2.47, 0.6, 1.25], ["Al", -2.46, -1.06, -1.56], ["N", -1.74, -2.5, -0.61], ["Al", 0.16, 2.38, 2.07], ["Al", 2.94, 0.74, 1.13], ["Al", 2.71, -1.03, -1.52], ["N", -1.66, 2.05, 2.02], ["Al", -2.24, 2.04, -1.5]], "0": [["N", 0.71, -1.73, -1.07], ["N", 0.6, -0.1, 2.13], ["N", 0.51, 1.79, -1.22], ["N", -2.23, 0.02, -0.02], ["N", 2.87, 0.07, -0.02], ["Al", 2.37, 1.62, -0.98], ["Al", -0.03, -3.05, -0.06], ["Al", 2.47, 0.03, 1.83], ["B", -0.06, -1.44, 2.72], ["Al", -0.04, -1.54, -2.71], ["Al", 2.54, -1.53, -0.96], ["Al", -2.51, 1.59, -0.94], ["Al", -2.57, 0.06, 1.79], ["Al", -0.04, 1.58, 2.71], ["B", -0.08, 1.66, -2.68], ["Al", -2.63, -1.5, -0.96]], "-1": [["N", 0.72, -1.74, -1.14], ["N", -2.23, 0.02, -0.07], ["N", 0.55, -0.16, 2.17], ["N", 0.46, 1.76, -1.34], ["N", 2.86, 0.04, -0.07], ["Al", 2.31, 1.61, -1.0], ["Al", 2.41, 0.04, 1.77], ["Al", -0.01, 1.64, 2.56], ["Al", -0.02, 3.1, -0.07], ["Al", -2.59, 0.08, 1.73], ["Al", -2.51, 1.58, -1.0], ["Al", -0.02, -3.12, -0.19], ["Al", 2.54, -1.55, -1.02], ["B", -0.21, -1.16, 2.92], ["Al", -0.05, -1.54, -2.77], ["Al", -2.62, -1.5, -1.02]], "-2": [["N", 0.73, -1.73, -1.14], ["N", -2.22, 0.02, -0.06], ["N", 0.52, -0.23, 2.17], ["N", 0.45, 1.75, -1.37], ["N", 2.89, 0.03, -0.07], ["Al", 2.36, 0.1, 1.77], ["Al", 2.29, 1.62, -0.95], ["Al", 0.06, 1.66, 2.47], ["Al", 0.03, 3.05, -0.01], ["Al", -2.57, 0.09, 1.74], ["Al", -0.01, -3.11, -0.18], ["Al", -2.49, 1.59, -0.99], ["Al", 2.55, -1.55, -1.0], ["Al", -0.04, -1.53, -2.76], ["B", -0.22, -1.18, 2.92], ["Al", -2.61, -1.49, -1.01]]}}}, "notes": {"on all the methods": ["Charges from +4 to −4 were calculated, in a supercell of 96 atoms whose images lie 9.8 Å apart. There, at one mean-value k-point, away from Γ, VASP relaxed 215 defect structures with PBEsol, and then, with r²SCAN, the best at each charge that the defect held. A relaxation stops, often at its first step in the second functional, once it is predicted to gain under 4 meV more in the first or 8 meV in the second (16 after its first step), and that gain is counted. One that runs out of steps may have up to 50 meV left. The size correction (after Kumagai and Oba) uses a static permittivity of 8.9 to 9.6 by axis. Of the structures in PBEsol, 60 began from random distortions on the reported site, at charges of +3, +2, +1, 0, −1, −2 and −3, and ten of these came to no usable end. Where PBEsol left other forms near the best there, the lowest few were relaxed in r²SCAN too. Last, six in PBEsol began from the best structure of a nearby charge, which led to a lower state at a charge of +4. That stage, with its finds carried to nearby charges, lowered the first supercell's own state by 0.33 eV at +4, 0.20 eV at −1 and 0.23 eV at −2. Since the first supercell's size can decide between close structures, one more of them, at a charge of −2, was relaxed in r²SCAN in a larger one too. No clearly lower state came of that. Each of three sites of Al had its own search through the charges. The numbers here are for the site Al5, on which the defect costs least in r²SCAN, to within 0.1 eV, in mid-gap. Of the five sites that Al has, only three were calculated.", "The levels on the other sites are only for information, and are from r²SCAN's energies in the first supercell, counted from HSE06's valence-band top. On Al4 it costs 0.03 eV less in mid-gap, and has (+1/0) at 0.97 eV; (0/−2) at 4.80 eV. On Al3 it costs 0.26 eV more in mid-gap, and has (+1/0) at 0.83 eV; (0/−2) at 4.94 eV.", "An electron that might trap itself beside it wasn't sought.", "This Gd has its usual valence at a charge of 0, so at −2 the last electrons may be trapped on the host's atoms beside it.", "This Gd has no valence electron left to give once the defect's charge is 0, so at +2 the further holes are on the host's atoms.", "Only the nearest neighbours are listed, so longer bonds may be left out.", "An element's sites are numbered in the order in which the structure lists them.", "Every value leaves out spin–orbit coupling, which in r²SCAN hardly changes the host's gap.", "The host was relaxed with its symmetry kept. On a coarser k-mesh that both codes took, VASP's gap with the supercell's PAW files differs from our DFT code's in HSE06 by −0.005 eV (−0.1%), and in DD-RSH-CAM by −0.019 eV (−0.3%).", "DD-RSH-CAM's share of exact exchange comes from the electronic permittivity in r²SCAN, and wasn't made self-consistent. Fitted to the screening in the random-phase approximation on r²SCAN's bands, its inverse range is 1.45 Å⁻¹.", "The search can still miss a lower structure. In 91 settled defects of a random sample, twelve further random starting structures at each charge that they held lowered the least energy at some Fermi level by over 0.1 eV in 11, in r²SCAN's first supercell. The median of those falls was 0.4 eV (17% of the gap), and the largest 1.9 eV. Counting unstable charges too, 27 of 424 states fell by over 0.1 eV. This record's values include no such further random structures.", "At a charge of +4, −1 and −2, the search's last stage replaced its earlier state, for a gain of under 0.5 eV. That earlier state could still be the lower in a larger supercell or a hybrid.", "To scale any error here, 0.1 eV is 2% of this crystal's gap in HSE06. The tests and other runs of ours that the methods' notes cite mostly used earlier builds of the programs."], "on r²SCAN": ["Aligned by the mean electrostatic potential, HSE06's valence-band top lies 0.65 eV below r²SCAN's, and its conduction-band bottom 0.08 eV above r²SCAN's, whose gap is 4.35 eV with the supercell's settings. Unless it is said below, a deep level stays put while those edges move, so its depth changes by that edge's shift.", "With r²SCAN, VASP also relaxed the states that are stable or nearly so in a larger supercell, of 240 atoms whose images lie 14.4 Å apart, and corrected them likewise. That changed their energies by −0.10 eV at +4, +0.04 eV at +3, +0.12 eV at +2, −0.04 eV at +1, −0.04 eV at +1 with the hole trapped, −0.04 eV at 0, −0.08 eV at −1 and −0.09 eV at −2. The results include those changes, while the structures and the relaxation that follows a capture are the first cell's. Any other charge takes the change of the nearest one that was repeated without a trapped carrier. Counting from the valence-band top, the first cell alone gave (+3/+2) at 0.49 eV; (+2/0) at 0.85 eV; (0/−1) at 4.39 eV; (−1/−2) at 4.87 eV. Not all of that is settled.", "The level (+2/0) takes more than one electron at once, but there the charge +1 lies 0.02 eV higher with its hole self-trapped (and its self-interaction taken out), so near that a negative U isn't shown.", "At a charge of 0, it has 4 N at 2.15 to 2.23 Å, where Al had 4 N at 1.85 to 1.93 Å. At a charge of −1, with one unpaired electron and 37% of the atoms' spin on one Gd, it has 4 N at 2.20 to 2.26 Å, where Al had 4 N at 1.85 to 1.93 Å. At a charge of +2, it has 4 N at 2.16 to 2.24 Å, where Al had 4 N at 1.85 to 1.93 Å, and lies 0.8 Å off the site, and one N atom has moved 1.4 Å off its site, and two N have formed a bond of 1.56 Å. At a charge of −2, it has 4 N at 2.20 to 2.27 Å, where Al had 4 N at 1.85 to 1.93 Å. At a charge of +3, with one unpaired electron and 67% of the atoms' spin on two N, it has 5 N at 2.15 to 2.62 Å, where Al had 4 N at 1.85 to 1.93 Å, and lies 0.9 Å off the site, and 2 N atoms have moved 1.2 to 1.4 Å off their sites, and two N have formed a bond of 1.40 Å.", "These energies put the crystal 135 meV per atom above its competing phases of other formulas, so it is taken as level with them, which narrows the chemical potentials' range or fixes them.", "The following capture's numbers are only for information, and aren't settled, since one of its two states is never stable. At a charge of +1 the defect can capture an electron from the conduction-band bottom, which frees 4.33 eV. The atoms then move, by 2.0 amu^½ Å in mass-weighted distance, and give 0.73 eV to phonons, so the emission peaks at 3.61 eV. Of that relaxation, 0.22 eV is the correction for the cell's size, mostly for the ions' polarisation beyond it. The motion and its forces are only those within the cell. By the forces that set off that motion, the phonons' mean energy is 81 meV, and so the Huang–Rhys factor is 9.0. That makes the band 0.57 eV wide at half its height in the cold, and 0.60 eV at 300 K. The two states' parabolas cross 4.5 eV up, which is the classical barrier to capture without light. Any error in HSE06's gap passes into these energies. This capture is at the level (+1/0), 0.75 eV above the valence-band top and 4.33 eV below the conduction-band bottom. That isn't among the levels above, since the state at a charge of +1 misses being stable by 0.02 eV where it comes nearest. In that state the hole traps itself. 47% of its orbital is on one N, with 26% on one Gd and 7% on another N nearby. The first N's bond to B, of 1.60 Å, lengthens by 0.05 Å, its 2 bonds to Al, of 1.89 Å, lengthen by between 0.08 and 0.11 Å, and its bond to Gd, of 2.22 Å, hardly changes.", "The 4f electrons of Gd are held in the core, so any band edge, level or trapping that they would bring is left out. That near the conduction-band bottom, and at so high a charge, (−1/−2) may not lie in the gap at all, given the error of the correction for the cell's size.", "At a charge of +3 the last hole lies on the host, is repelled by the defect, and is bound by less than the valence-band top moves from r²SCAN to HSE06, so that charge isn't counted. Whether a charge more positive than +2 is stable isn't known, since that turns on an energy that this method can't give.", "These numbers aren't settled, and are only for information. With the Fermi level at the valence-band top, the formation energy came out at 0.36 eV at a charge of +4 and 0.21 eV at +3. Counted from the valence-band top, the runs put the level (+3/+2) at 0.57 eV.", "With the Fermi level at the valence-band top, the formation energy is 1.56 eV at a charge of +1. By these runs that charge is never stable.", "N₂ is taken as no richer than at 1000 K and 1 bar, and all else is at 0 K. No growth is in equilibrium with so unstable a crystal. ", "The supercell's shape and volume were held, and the strain around this Gd reaches its images, so the formation energies may be too high or too low.", "The size correction reaches 2.2 eV in the first supercell, so the energy at a charge of −4 is less sure. By this method, the last electron at a charge of −2 is bound hardly more deeply, if at all, than one that traps itself in the perfect crystal, which gains perhaps 0.32 eV with its self-interaction avoided. So it may belong or pass to the host, and that charge may not be stable. HSE06 often makes so wide a gap too narrow, by a few tenths of an eV or, in the widest, by over 2 eV, so levels may lie further from one edge or both than is given, and one just inside the true gap may be missed. The edges' error also passes into the formation energies of charged states, and of those with a shallow or localised carrier.", "The chemical potentials rest on energies at 0 K in r²SCAN, by our DFT code, of the elements, the host and any competing phases, each relaxed within its symmetry and searched for lower magnetic states in small cells. Those phases were picked from lists of known and predicted crystals by earlier calculations and learned potentials' estimates, so one may have been missed. Unmeasured cells that seem to be only the host with a little of the guest weren't counted.", "The formation energy depends only on the difference between the two chemical potentials, and other pairs may give the same.", "The potentials depend on a compound of which our lists have no measured structure. If it isn't really so stable, the defect would usually cost less.", "In our DFT code's runs too the 4f electrons of Gd were held in the core, which can put a potential that is counted from the metal some tenths of an eV off."], "on HSE06": ["Our DFT code then relaxed the perfect cell and twelve of the defect's structures in HSE06, on the same lattice. The perfect cell's atoms moved by up to 0.01 Å, which gained 0.01 eV, and the defect's structures were given the same moves beforehand. The valence-band top and the gap of 5.04 eV are HSE06's by our DFT code for the crystal's own cell, whose atoms were relaxed likewise, but on a k-mesh and with its symmetry kept. That narrowed the gap by 0.04 eV.", "A charge of +4 or +3 isn't counted, since in r²SCAN the last carrier at +3 lies on the host, and is repelled by the defect.", "At each structure's end our DFT code searched for a lower electronic state, with the net spin free. The atoms were held in that search, so it can miss a state that is lower only once they have moved. For the states that count it found none more than 0.03 eV lower.", "At a charge of +4 the defect was also relaxed from the structure and spin that it has in DD-RSH-CAM, which gave the state that counts, whose gain on relaxing is from there.", "With r²SCAN, VASP also relaxed the states that are stable or nearly so in a larger supercell, of 240 atoms whose images lie 14.4 Å apart, and corrected them likewise. That changed their energies by −0.10 eV at +4, +0.04 eV at +3, +0.12 eV at +2, −0.04 eV at +1, −0.04 eV at 0, −0.08 eV at −1 and −0.09 eV at −2. HSE06 wasn't run in that cell, and its energies at those charges are given the same changes. Any other charge takes the change of the nearest one that was repeated without a trapped carrier. Where its own hole is spread and not trapped, that state takes the change of the one without it.", "As the Fermi level rises through the gap, the defect's charge seems to go from +4 to +3, then +2, then 0, then −1, then −2. (+4/+3) isn't settled, and came out 0.03 eV above the valence-band top and 5.01 eV below the conduction-band bottom. (+3/+2) isn't settled, and came out 0.47 eV above the valence-band top and 4.57 eV below the conduction-band bottom. (+2/0) lies 0.80 eV above the valence-band top and 4.25 eV below the conduction-band bottom. It takes more than one electron at once (negative U), and there the charge +1 lies 0.35 eV higher. (0/−1) lies 4.24 eV above the valence-band top and 0.81 eV below the conduction-band bottom. (−1/−2) lies 4.68 eV above the valence-band top and 0.37 eV below the conduction-band bottom.", "Counting from the valence-band top, the study from r²SCAN's energies, in HSE06's gap of 5.08 eV on r²SCAN's structure, has (+3/+2) at 0.57 eV; (+2/0) at 0.77 eV; (0/−1) at 4.36 eV; (−1/−2) at 4.86 eV. Not all of that study's levels are settled.", "At a charge of 0, it has 4 N at 2.15 to 2.23 Å, where Al had 4 N at 1.85 to 1.93 Å. At a charge of −1, with one unpaired electron and 50% of the atoms' spin on one Gd, two Al and one N, it has 4 N at 2.20 to 2.25 Å, where Al had 4 N at 1.85 to 1.93 Å. At a charge of +2, it has 4 N at 2.16 to 2.25 Å, where Al had 4 N at 1.85 to 1.93 Å, and lies 0.8 Å off the site, and one N atom has moved 1.5 Å off its site, and two N have formed a bond of 1.55 Å. At a charge of −2, it has 4 N at 2.21 to 2.27 Å, where Al had 4 N at 1.85 to 1.93 Å. At a charge of +3, with one unpaired electron and 68% of the atoms' spin on two N, it has 6 N at 2.15 to 2.60 Å, where Al had 4 N at 1.85 to 1.93 Å, and lies 0.9 Å off the site, and 2 N atoms have moved 1.2 to 1.4 Å off their sites, and two N have formed a bond of 1.39 Å.", "The defect's own relaxation in HSE06 gained 0.02 eV at +4, 0.03 eV at +3, 0.02 eV at +2, 0.02 eV at +1, 0.01 eV at 0, 0.02 eV at −1, 0.02 eV at −2, 0.01 eV at −3 and 0.02 eV at −4.", "The following capture's numbers are only for information, and aren't settled, since one of its two states isn't counted as stable. At a charge of +2 the defect can capture an electron from the conduction-band bottom, which frees 3.90 eV. The atoms then rearrange, by 12.9 amu^½ Å in mass-weighted distance, and give 2.74 eV to phonons, so the emission peaks at 1.16 eV. Of that relaxation, 0.17 eV is the correction for the cell's size, mostly for the ions' polarisation beyond it. The motion and its forces are only those within the cell. An atom moves by 1.5 Å or more, even to the nearest copy of the final structure. Any error in HSE06's gap passes into these energies. So this capture's relaxation probably includes a step from one well to another, which one pair of parabolas doesn't describe, and no phonon energy, Huang–Rhys factor, barrier or width is given. This capture is at the level (+2/+1), 1.14 eV above the valence-band top and 3.90 eV below the conduction-band bottom. That isn't among the levels above, since the state at a charge of +1 misses being stable by 0.35 eV where it comes nearest. In that state, with one unpaired electron and 59% of the atoms' spin on one N, it has 4 N at 2.14 to 2.25 Å, where Al had 4 N at 1.85 to 1.93 Å.", "The 4f electrons of Gd are held in the core, so any band edge, level or trapping that they would bring is left out. That near the valence-band top, and at so high a charge, (+4/+3) may not lie in the gap at all, given the error of the correction for the cell's size.", "In the study in r²SCAN, the last electron at a charge of −2 is bound hardly more deeply, if at all, than one that traps itself in the perfect crystal, which gains perhaps 0.32 eV with its self-interaction avoided. So it may belong or pass to the host, and that charge may not be stable. HSE06 often makes so wide a gap too narrow, by a few tenths of an eV or, in the widest, by over 2 eV, so levels may lie further from one edge or both than is given, and one just inside the true gap may be missed.", "The search can miss holes that are trapped on separate anions, and the hybrid was given a further start for them only where its notes say so, on one choice of atoms. So a state with several holes may lie lower than any here, by some tenths of an eV or more, which would move or add levels on the valence band's side."], "on DD-RSH-CAM": ["Our DFT code then relaxed the perfect cell and eleven of the defect's structures in DD-RSH-CAM, on the same lattice. The perfect cell's atoms hardly moved. The valence-band top and the gap of 5.89 eV are DD-RSH-CAM's by our DFT code for the crystal's own cell, whose atoms were relaxed likewise, but on a k-mesh and with its symmetry kept. That hardly changed the gap. DD-RSH-CAM's share of exact exchange falls from 100% at short range to 23% at long range, which is the inverse of the crystal's electronic permittivity, and is half way between at 0.3 Å.", "A charge of +4 or +3 isn't counted, since in r²SCAN the last carrier at +3 lies on the host, and is repelled by the defect.", "At each structure's end our DFT code searched for a lower electronic state, with the net spin free. The atoms were held in that search, so it can miss a state that is lower only once they have moved. For the states that count it found none more than 0.03 eV lower.", "With r²SCAN, VASP also relaxed the states that are stable or nearly so in a larger supercell, of 240 atoms whose images lie 14.4 Å apart, and corrected them likewise. That changed their energies by −0.10 eV at +4, +0.04 eV at +3, +0.12 eV at +2, −0.04 eV at +1, −0.04 eV at 0, −0.08 eV at −1 and −0.09 eV at −2. DD-RSH-CAM wasn't run in that cell, and its energies at those charges are given the same changes. Any other charge takes the change of the nearest one that was repeated without a trapped carrier. Where its own hole is spread and not trapped, that state takes the change of the one without it.", "As the Fermi level rises through the gap, the defect's charge seems to go from +4 to +3, then +2, then 0, then −1, then −2. (+4/+3) isn't settled, and came out 0.75 eV above the valence-band top and 5.14 eV below the conduction-band bottom. (+3/+2) isn't settled, and came out 1.07 eV above the valence-band top and 4.83 eV below the conduction-band bottom. (+2/0) lies 1.43 eV above the valence-band top and 4.46 eV below the conduction-band bottom. It takes more than one electron at once (negative U), and there the charge +1 lies 0.37 eV higher. (0/−1) lies 4.70 eV above the valence-band top and 1.20 eV below the conduction-band bottom. (−1/−2) lies 5.27 eV above the valence-band top and 0.62 eV below the conduction-band bottom.", "Counting from the valence-band top, the study from r²SCAN's energies, in HSE06's gap of 5.1 eV, has (+3/+2) at 0.57 eV; (+2/0) at 0.77 eV; (0/−1) at 4.36 eV; (−1/−2) at 4.86 eV. That puts (+3/+2) 4.52 eV, (+2/0) 4.32 eV, (0/−1) 0.73 eV and (−1/−2) 0.23 eV below HSE06's conduction-band bottom. Not all of that study's levels are settled.", "At a charge of 0, it has 4 N at 2.15 to 2.23 Å, where Al had 4 N at 1.85 to 1.93 Å. At a charge of −1, with one unpaired electron and 50% of the atoms' spin on one Gd, two Al and one N, it has 4 N at 2.20 to 2.26 Å, where Al had 4 N at 1.85 to 1.93 Å. At a charge of +2, it has 4 N at 2.16 to 2.25 Å, where Al had 4 N at 1.85 to 1.93 Å, and lies 0.8 Å off the site, and one N atom has moved 1.5 Å off its site, and two N have formed a bond of 1.55 Å. At a charge of −2, it has 4 N at 2.23 to 2.28 Å, where Al had 4 N at 1.85 to 1.93 Å. At a charge of +3, with one unpaired electron and 71% of the atoms' spin on two N, it has 6 N at 2.15 to 2.61 Å, where Al had 4 N at 1.85 to 1.93 Å, and lies 0.9 Å off the site, and 2 N atoms have moved 1.2 to 1.4 Å off their sites, and two N have formed a bond of 1.38 Å.", "The defect's own relaxation in DD-RSH-CAM gained 0.44 eV at +4, 0.05 eV at +3, 0.03 eV at +2, 0.14 eV at +1, 0.02 eV at 0, 0.04 eV at −1, 0.03 eV at −2, 0.02 eV at −3 and 0.02 eV at −4.", "The following capture's numbers are only for information, and aren't settled, since one of its two states isn't counted as stable. At a charge of +2 the defect can capture an electron from the conduction-band bottom, which frees 4.10 eV. The atoms then rearrange, by 12.7 amu^½ Å in mass-weighted distance, and give 2.72 eV to phonons, so the emission peaks at 1.38 eV. Of that relaxation, 0.17 eV is the correction for the cell's size, mostly for the ions' polarisation beyond it. The motion and its forces are only those within the cell. An atom moves by 1.5 Å or more, even to the nearest copy of the final structure. Any error in DD-RSH-CAM's gap passes into these energies. So this capture's relaxation probably includes a step from one well to another, which one pair of parabolas doesn't describe, and no phonon energy, Huang–Rhys factor, barrier or width is given. This capture is at the level (+2/+1), 1.80 eV above the valence-band top and 4.10 eV below the conduction-band bottom. That isn't among the levels above, since the state at a charge of +1 misses being stable by 0.37 eV where it comes nearest. In that state, with one unpaired electron and 65% of the atoms' spin on one N, it has 4 N at 2.13 to 2.26 Å, where Al had 4 N at 1.85 to 1.93 Å.", "The 4f electrons of Gd are held in the core, so any band edge, level or trapping that they would bring is left out.", "In the study in r²SCAN, the last electron at a charge of −2 is bound hardly more deeply, if at all, than one that traps itself in the perfect crystal, which gains perhaps 0.32 eV with its self-interaction avoided. So it may belong or pass to the host, and that charge may not be stable.", "The search can miss holes that are trapped on separate anions, and the hybrid was given a further start for them only where its notes say so, on one choice of atoms. So a state with several holes may lie lower than any here, by some tenths of an eV or more, which would move or add levels on the valence band's side."]}, "run_times": ["HSE06 single point, with a search for lower states, in our DFT code, 2 runs (96 atoms): 156 to 284 s each on 8 vCPUs (AMD EPYC, Intel Xeon).", "HSE06 relaxation, with a search for lower states, in our DFT code, 13 runs (96 atoms): 151 to 2,276 s each on 8 vCPUs (AMD EPYC, Intel Xeon).", "HSE06 band edges of the host in our DFT code (16 atoms): 18 s on 16 vCPUs (AMD EPYC).", "HSE06 relaxation of the host's own cell in our DFT code (16 atoms): 50 s on 8 vCPUs (AMD EPYC).", "HSE06 band edges of the host in our DFT code (16 atoms): 128 s on 8 vCPUs (Intel Xeon).", "DD-RSH-CAM single point, with a search for lower states, in our DFT code, 2 runs (96 atoms): 243 to 766 s each on 8 vCPUs (AMD EPYC, Intel Xeon).", "DD-RSH-CAM relaxation, with a search for lower states, in our DFT code, 13 runs (96 atoms): 151 to 8,658 s each on 8 vCPUs (AMD EPYC, Intel Xeon).", "DD-RSH-CAM band edges of the host in our DFT code (16 atoms): 27 s on 16 vCPUs (AMD EPYC).", "DD-RSH-CAM relaxation of the host's own cell in our DFT code (16 atoms): 93 s on 8 vCPUs (AMD EPYC).", "DD-RSH-CAM band edges of the host in our DFT code (16 atoms): 83 s on 8 vCPUs (AMD EPYC).", "HSE06 single point of a reference in our DFT code, 2 runs (1 to 2 atoms): 12 to 35 s each on 8 vCPUs (AMD EPYC).", "r²SCAN single point, with a search for lower states, in our DFT code, 6 runs (96 atoms): 30 to 132 s each on 8 vCPUs (AMD EPYC, Intel Xeon).", "r²SCAN single point of a reference in our DFT code, 2 runs (1 to 2 atoms): 3 to 4 s each on 8 vCPUs (AMD EPYC).", "G₀W₀ of the host in our DFT code (16 atoms): 20 s on 16 vCPUs (AMD EPYC).", "G₀W₀ of a doped supercell in our DFT code, 3 runs (96 atoms): 81 to 91 s each on 16 vCPUs (Intel Xeon)."]}